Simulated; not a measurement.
{"formula": "Ag2Zn(CO3)2", "space_group": "C2/m", "property": "band gap", "method": {"name": "HSE06, without phonons or spin–orbit coupling, but for the values that name the coupling", "program": "dft", "known_error": "In our tests on 80 compounds of Cu or Ag, HSE06 missed the measured gap by 0.35 eV on average, and was usually too narrow."}, "notes": ["Coordinates of k are in the reciprocal axes of the conventional cell."], "structure": {"cell": {"a": 8.731, "b": 5.04, "c": 6.39, "beta": 119.42}, "sites": [["Ag", "4i", 0.1896, 0, 0.6374], ["Zn", "2a", 0, 0, 0], ["C", "4i", 0.4354, 0, 0.2215], ["O", "4i", 0.2798, 0, 0.1867], ["O", "8j", 0.0205, 0.2801, 0.2477]], "relaxed_in": "r²SCAN", "starting_structure": "a calculated one from the Alexandria database"}, "values": {"band_gap_eV": 3.12, "gap_type": "indirect", "valence_top_at": "zone-boundary point k = (1, 0, −0.5)", "conduction_bottom_at": "Γ", "least_direct_gap_eV": 3.55, "least_direct_gap_at": "Γ", "band_gap_with_spin_orbit_eV": 3.1}, "ground_state": {"method": "r²SCAN", "program": "dft", "energy_above_hull_meV_per_atom": 73, "band_gap_eV": 1.83, "magnetic_order": "none"}, "notes_on_the_results": {"notes": ["The gap with spin–orbit coupling is HSE06's, less the 0.02 eV that the coupling takes from the gap in r²SCAN on this structure."]}, "run_times": {"this_property": ["HSE06 single point with band energies (11 atoms, 100 k-points, bands at 5 k-points): 17 s on 16 vCPUs (AMD EPYC).", "r²SCAN+SOC single point with band energies (11 atoms, 72 k-points, with a search for the band edges over many further k-points): 10 s on 16 vCPUs (AMD EPYC).", "Together these used 7.2 vCPU-minutes.", "Of these, the runs added for a study of the band edges with spin–orbit coupling (methods run: r²SCAN+SOC) used 2.7 vCPU-minutes.", "A calculation may also rest on runs that weren't added for it."]}}